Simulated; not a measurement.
{"formula": "Cu2AuZn5", "space_group": "Fmmm", "property": "optical response and colour of a metal", "method": {"name": "r²SCAN", "program": "dft", "known_error": "In our tests on 21 metals, its reflectance near 633 nm missed the measured one by 4 percentage points in the median, but by 19 to 28 in copper, TiN and AuAl₂, and in an earlier test by 38 in VN."}, "notes": ["The spectrum is that of independent particles, without local fields or spin–orbit coupling. The free electrons' damping isn't calculated, but taken as 0.1 eV. The transitions between bands are smeared by 0.1 eV, and their lifetimes, which would smooth peaks and dips, are left out.", "A reflectance is a flat surface's at normal incidence, and the colour is that of its mirror reflection in daylight. They and ε are means over polarisations. The film is free-standing and has that mean ε, and the sunlight is AM1.5G. The sphere is far smaller than the wavelength, and a value for a range is a mean over photon energy.", "r²SCAN puts the filled d bands of Cu too high, so any transitions from them begin too low, in a true metal by some tenths of an eV.", "The lowest plasmon is taken as the first energy at which ε₁ rises through zero with an ε₂ under 2, or under 5 if that zero is sharp. The strongest peak of energy loss can lie far higher. Over 8 eV ε₁ often grazes zero, so the plasmon can be many eV wide, and another zero could have counted. Its energy hasn't been tested against measurement."], "caution": "The crystal's structure or ground state is in some doubt; see the notes after the results.", "structure": {"cell": {"a": 5.491, "b": 7.128, "c": 11.161}, "sites": [["Cu", "8i", 0, 0, 0.2549], ["Au", "4a", 0, 0, 0], ["Zn", "4b", 0, 0, 0.5], ["Zn", "16j", 0.25, 0.25, 0.1336]], "relaxed_in": "r²SCAN", "starting_structure": "a calculated one from the Alexandria database"}, "values": {"unscreened_plasma_energy_of_free_electrons_eV": 8.65, "least_unscreened_plasma_energy_over_polarisations_eV": 8.58, "polarisation_of_plasmon_and_onset": "none, as they are those of the mean ε", "lowest_plasmon_eV": 11.79, "interband_onset_eV": null, "reflectance_percent": {"450 nm": 68, "550 nm": 73, "633 nm": 73, "650 nm": 74}, "permittivity_at_633_nm": {"ε1": -17, "ε2": 18}, "interband_ε2": {"0.5 eV": 75, "0.75 eV": 27, "1 eV": 14, "1.25 eV": 12, "1.5 eV": 16, "2 eV": 17, "3 eV": 9.3, "5 eV": 4.6}, "plasmonic_quality_−ε1/ε2_at_633_nm": 0.93, "colour_CIELAB": {"L*": 88, "a*": -1, "b*": 4, "C*": 4}, "sunlight_absorbed_by_an_opaque_piece_percent": 21, "daylight_through_a_10_nm_film_percent": 22, "width_of_hyperbolic_range_eV": 0.0, "absorption_of_a_small_sphere_in_water_um2_per_um3": {"400 to 700 nm": 15, "700 to 1350 nm": 2.6}, "mean_interband_ε2_from_800_to_2500_nm": 23}, "ground_state": {"method": "r²SCAN", "program": "dft", "energy_above_hull_meV_per_atom": 41, "magnetic_order": "none"}, "notes_on_the_results": {"notes": ["The free electrons' plasma energy is 8.65 eV (8.8 along a, 8.6 along b and 8.6 along c). With the transitions between bands, the lowest plasmon lies at 11.79 eV, where the mean ε₁ rises through zero and ε₂, with the free electrons' part, is 1.5.", "Up to 8 eV, the mean ε₂ of the transitions between bands has a local peak of 19 at 1.7 eV. It is already over 1 at 0.3 eV, the lowest energy that is looked at, so no onset is given. A clear window, in which it stays under 1 just above the plasmon, is looked for only where the plasmon lies under 5 eV.", "At 633 nm, depending on the polarisation, it reflects 70% along a, 75% along b and 74% along c, a contrast of 4 points by the unrounded values.", "The absorption of a small sphere of it in water has no strong, clear peak between 0.5 and 5 eV, but rises to 115 μm² per μm³ by 5 eV. The sphere's plasmon needs ε₁ near −3.5 and a small ε₂.", "The remaining notes are on the crystal's structure and ground state.", "Started from a learned potential's guess instead, DFT relaxes the crystal into another form, with space group I4/mmm and 13.62 Å³ per atom, which is 9 meV per atom lower, and which the energy above the hull doesn't count."]}, "run_times": {"this_property": ["r²SCAN single point with independent-particle optics (8 atoms, 512 k-points, 95 bands, k·p interpolation between the k-points): 94 s on 4 vCPUs (AMD EPYC)."]}}